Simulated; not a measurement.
{"property": "capture of carriers at a defect's level", "host": "monoclinic HfO₂", "formula": "HfO2", "space_group": "P2_1/c", "defect": "Sn on a site of Hf next to an interstitial Cu", "symbol": "Sn_Hf–Cu_i", "level": "(-1/-2)", "series": ["Capture at the levels of Sn_Hf–Cu_i in monoclinic HfO₂", "Capture at the (-1/-2) level of Sn_Hf in monoclinic HfO₂, alone and with a neighbouring defect", "Capture at the (-1/-2) level of Cu_i in monoclinic HfO₂, alone and with a neighbouring defect"], "method": "Every value is calculated by DFT, and not measured, in our plane-wave PAW DFT code. Each is under its method's name: the screened hybrid HSE06; DD-r²SCAN, which is r²SCAN with a share of 1/ε∞ = 0.22 of unscreened exact exchange; the middle-range hybrid HISS; or plain r²SCAN, whose gap is too narrow. The cell has 144 sites, on r²SCAN's lattice, with one mean-value k-point and smooth cutoffs centred on 510 eV (HSE06 and HISS) and 540 eV (DD-r²SCAN and r²SCAN). Each charge's start came from a search of many sites, shapes and spins in r²SCAN and HSE06, on an earlier build. HSE06 relaxed those starts. To find two states that a downhill path joins, one charge's structure is then given the other charge and relaxed. Each method relaxed both states at those spins, and followed each along the line through the minima, with closed shells kept unpolarised. Lower electronic states were searched for at both minima's structures, and not at the other points. The points take a looser SCF tolerance than the default, which moved a test's energy by under 0.2 meV. Where the carrier leaves its orbital on the defect, the difference of the two curves is extended as a straight line. Levels have Kumagai and Oba's correction (Phys. Rev. B 89, 195205), and count from that method's own band edges. The ions beyond the cell are added, as a second vibration that a point charge displaces, to the relaxation energies, Huang–Rhys factors, light, barriers and cross-sections. Cross-sections follow Alkauskas, Yan and Van de Walle (Phys. Rev. B 90, 075202), on each method's anharmonic curves. All take HSE06's electron–phonon coupling with the bands within 26 meV of the edge, uncorrected for the cell's charge, and a point charge's Sommerfeld factor at HSE06's harmonic mean mass. That analysis is by our own code. There is no spin–orbit coupling, dispersion term, vibrational entropy or narrowing of the gap by vibrations.", "lab_check": {"result": "This kind missed most of the marks that were set before it was compared with measurements. Only its levels passed. The figures are HSE06's, mostly for Si, Ge and GaN, and no gate oxide or silicon nitride was checked.", "levels": "Passed in HSE06 and DD-r²SCAN, and missed in the other two. 55 of 57 were found, and missed by 0.13 eV on average (10% of the gap), and by up to 0.67. DD-r²SCAN's missed by 0.13, HISS's by 0.18 and r²SCAN's by 0.28. Differences within a host missed by 0.14 eV, which is 90% of their mean size, though those over 0.2 eV had the right sign in 93% of pairs. The only three in oxides (Ga₂O₃ and ZnO) were all about 0.4 eV too shallow (34 to 71% of their depth). HSE06's gaps of GaN and AlN are 8% too narrow, and the other hybrids' 5 to 16% too wide. Oxides' gaps may be further off.", "relaxation_energies": "Missed. 20 were too large by 0.17 eV on average (53% of the measured mean), as an offset and not a factor, and the other hybrids' were larger still. In GaN about 0.07 eV of that comes from how the measured ones are defined. Changes within a host were good to 28%, and those over 0.1 eV had the right sign in 96% of pairs. Ten phonon energies were 37% too low, largely as they leave out the ions beyond the cell.", "light": "Missed. All 16 energies were too low, by 0.45 eV on average (17%; DD-r²SCAN's missed by 12% and HISS's by 11%) and by up to 1.3 in ZnO, though changes over 0.2 eV within a host all had the right sign. Ten widths in GaN were within 11% on average, but their order was unreliable.", "cross_sections": "Missed badly. 30 of 44 got a value. The 16 that release under three times their relaxation energy were off by a median factor of 10, and by up to 10⁵. The other 14 were off by a median factor of about 6,000, and by up to 10¹⁰ or more, nearly all too low, as were all 7 at attractive centres.", "barriers": "Missed. The cross-sections' own had a value for only 11, which missed by 0.02 eV on average, or as much as their size. Of the 16 classical barriers on the curves, 8 were under 0.1 eV, and the rest were 0.12 to 2.3 eV. So a high barrier or a small cross-section here doesn't show that the real capture is slow."}, "known_error": "A random sample, of 69 levels of 25 defects, was repeated in HSE06 in a cell about twice as large, at one k-point. In gaps over 2 eV the levels moved by 0.3% of the gap on average, the relaxation energies by 1.5% of their mean and the barriers by 5% of theirs. In narrower gaps those were 1.3%, 7% and 27%, the last mostly in a few cases. Cross-sections typically moved under twofold, but at worst by over 10⁵ (in Ge). By the later, fuller set of those repeats, about one in nine distances between the minima, and one in seven Huang–Rhys factors, moved by 10% or more. Searching 26 crossings in all coordinates changed their barriers by about 20% of their mean, and lowered 5 by over 0.1 eV. In a small cell, VASP's HSE06 repeated 172 sums of the two relaxation energies to 0.3% of their mean in the wider gaps, and to 0.5% in the narrower. In one more it ended in another electronic state, and was 55% higher. A barrier that rests on an extended curve is rough. Searching 61 defects again, with three times the random moves, found a lower state at 7 of their 183 stable charges (4%).", "definitions": "Q is the mass-weighted distance along the straight line from the higher charge's minimum (x = 0) to the lower's (x = 1). A charge's relaxation energy is its energy at the other's structure above its own minimum. Its phonon energy is from the cell's curvature along Q about that minimum, and its Huang–Rhys factor counts the phonons in its relaxation. A barrier on the curves is the least classical energy at which the two states meet, with the carrier at its band's edge. Tunnelling or a crossing off the line can make a real activation energy far lower, and a repulsive centre's field adds to it. Marcus's is (released − λ)²/4λ, for the mean relaxation energy λ, where the two are within twofold. A capture is inverted if it releases more than the final charge's relaxation energy. Light's energies are vertical ones, between the level and that band's edge. They're given where they lie in the gap and both charges keep the carrier on the defect, and don't show that it glows. A width is at half height, for a Gaussian. It takes one vibration along the line for all those in the cell, and so is narrower than they would give wherever soft and stiff ones both take part. A cross-section is for direct capture by many phonons alone, into one final structure, and is the coefficient over √(3kT/m), with the density-of-states mass. It leaves out capture through excited or hydrogen-like states, other vibrations, Auger capture and light, so a real one can be far larger. The carrier is taken to be in its band, though many oxides trap holes by themselves. A host's atom between the sites, with an empty site beside it, has sometimes just swung aside by about 1 Å, with its bonds whole. A small v is a vacancy.", "notes_with_values_in_HSE06_unless_they_name_another_method": ["In this host HSE06 traps a hole with no defect, about 0.11 eV from its band's edge. So a defect binds one only by as much as its level is deeper than that.", "Some of these results are doubtful; see the notes after them."], "band_gap_eV": {"HSE06": 5.72, "DD-r²SCAN": 6.58, "HISS": 6.58, "r²SCAN": 4.59}, "level_above_valence_band_eV": {"HSE06": 5.4, "DD-r²SCAN": 5.92, "HISS": 6.17, "r²SCAN": 4.54}, "distance_between_the_minima_u½Å": {"HSE06": 3.54, "DD-r²SCAN": 3.65, "HISS": 3.66, "r²SCAN": 3.65}, "longest_move_of_an_atom_Å": {"HSE06": 0.23, "DD-r²SCAN": 0.24, "HISS": 0.24, "r²SCAN": 0.24}, "part_of_each_relaxation_energy_from_ions_beyond_the_cell_eV": 0.28, "states": [{"charge": -1, "net_spin_μB": 0, "structure_in_HSE06": "One Cu lies between the sites, with 4 O at 1.94 to 2.34 Å, 1 Sn at 2.50 Å and 3 Hf at 2.70 to 2.80 Å. One Sn lies on a 7-fold site of Hf, with 5 O at 2.03 to 2.40 Å and 1 Cu at 2.50 Å. Those two atoms are 2.50 Å apart.", "relaxation_energy_eV": {"HSE06": 1.26, "DD-r²SCAN": 1.32, "HISS": 1.37, "r²SCAN": 1.17}, "phonon_energy_meV": {"HSE06": 29, "DD-r²SCAN": 29, "HISS": 29, "r²SCAN": 28}, "Huang_Rhys_factor": {"HSE06": 37.0, "DD-r²SCAN": 39.0, "HISS": 40.0, "r²SCAN": 35.0}}, {"charge": -2, "net_spin_μB": 1, "structure_in_HSE06": "One Cu lies between the sites, with 4 O at 2.00 to 2.38 Å, 1 Sn at 2.53 Å and 3 Hf at 2.67 to 2.81 Å. One Sn lies on a 7-fold site of Hf, with 6 O at 2.06 to 2.61 Å and 1 Cu at 2.53 Å. Those two atoms are 2.53 Å apart.", "relaxation_is_a_rough_one_from_an_extended_curve_in": "HSE06, DD-r²SCAN, HISS and r²SCAN", "relaxation_energy_eV": {"HSE06": 1.0, "DD-r²SCAN": 1.11, "HISS": 1.14, "r²SCAN": 0.98}, "phonon_energy_meV": {"HSE06": 24, "DD-r²SCAN": 25, "HISS": 25, "r²SCAN": 22}, "Huang_Rhys_factor": {"HSE06": 33.0, "DD-r²SCAN": 37.0, "HISS": 37.0, "r²SCAN": 35.0}}], "electron_capture": {"reaction": "Sn_Hf–Cu_i(-1) + e⁻ → Sn_Hf–Cu_i(-2)", "centre": "repulsive", "energy_released_eV": {"HSE06": 0.32, "DD-r²SCAN": 0.66, "HISS": 0.4, "r²SCAN": 0.05}, "barrier_rests_on_an_extended_curve_in": "DD-r²SCAN and r²SCAN", "barrier_on_the_curves_eV": {"DD-r²SCAN": 0.06}, "Marcus's_barrier_eV": {"HSE06": 0.14, "DD-r²SCAN": 0.06, "HISS": 0.14, "r²SCAN": 0.25}, "absorbed_light_that_frees_the_carrier_eV": {"HSE06": 1.58, "DD-r²SCAN": 1.98, "HISS": 1.77, "r²SCAN": 1.22}, "direct_multiphonon_cross_section_at_300_K_cm²": {"HSE06": 2.4e-18, "DD-r²SCAN": 9.3e-17, "HISS": 2.1e-18, "r²SCAN": 3.4e-20}, "its_range_among_the_hybrids_in_decades": 1.6, "in_HSE06": {"coupling_eV_per_u½Å": 0.048, "coupling_taken_at": "Sn_Hf–Cu_i(-2)", "Sommerfeld_factor_at_300_K": 0.009, "coefficient_at_300_K_cm³_per_s": 2.2e-11, "cross_section_cm²": {"150 K": 3.1e-20, "450 K": 1.7e-17}, "its_activation_energy_near_300_K_eV": 0.14}}, "hole_capture": {"reaction": "Sn_Hf–Cu_i(-2) + h⁺ → Sn_Hf–Cu_i(-1)", "centre": "attractive", "energy_released_eV": {"HSE06": 5.4, "DD-r²SCAN": 5.92, "HISS": 6.17, "r²SCAN": 4.54}, "barrier_rests_on_an_extended_curve_in": "HSE06, DD-r²SCAN, HISS and r²SCAN", "barrier_on_the_curves_eV": {"HSE06": "over 2.5", "DD-r²SCAN": "over 2.5", "HISS": "over 2.5", "r²SCAN": "over 2.5"}, "Marcus's_barrier_eV": {"HSE06": "over 2.5", "DD-r²SCAN": "over 2.5", "HISS": "over 2.5", "r²SCAN": "over 2.5"}, "emitted_light_eV": {"HSE06": 4.14, "DD-r²SCAN": 4.6, "HISS": 4.8, "r²SCAN": 3.37}, "its_width_at_0_K_eV": {"HSE06": 0.49, "DD-r²SCAN": 0.5, "HISS": 0.51, "r²SCAN": 0.47}, "doubts_on_the_cross_section": "In HSE06 the capture releases over three times its relaxation energy, where one vibration gives far too little, and other routes usually take over. The coupling along the line is very weak, as it is where symmetry forbids it, so other vibrations, or a band just past the edge, may carry the capture. An attractive centre often captures much faster through its hydrogen-like states.", "direct_multiphonon_cross_section_at_300_K_cm²": {"HSE06": "under 1e-24", "DD-r²SCAN": "under 1e-24", "HISS": "under 1e-24", "r²SCAN": "under 1e-24"}, "in_HSE06": {"coupling_eV_per_u½Å": 0.0036, "coupling_taken_at": "Sn_Hf–Cu_i(-2)", "Sommerfeld_factor_at_300_K": 30.0}}, "agreement_between_methods": {"the_level_lies": {"in the gap's upper half": "HSE06, DD-r²SCAN, HISS and r²SCAN"}, "the_lower_barrier_on_the_curves_is": {"the electron's": "HSE06, DD-r²SCAN, HISS and r²SCAN"}, "the_electron's_capture_is": {"not inverted": "HSE06, DD-r²SCAN, HISS and r²SCAN"}, "the_hole's_capture_is": {"inverted": "HSE06, DD-r²SCAN, HISS and r²SCAN"}, "range_of_λ_among_the_hybrids_as_percent_of_its_mean": 11}, "atoms_in_HSE06": {"orbital_that_takes_the_carrier": "By Löwdin's projections at x = 0.5 and one k-point, which can make like atoms differ, it has 20% on Hf1 (mostly d), 16% on Cu1 (mostly s), 12% on Hf4 (mostly d) and 11% on Hf3 (mostly d), and 5% on the half of the atoms that is furthest from the defect.", "bonds_and_near_distances_that_change_most_Å_from_-1_to_-2": ["O2–Cu1 2.005 → 2.378", "O2–Hf5 2.115 → 2.004", "Hf2–Cu1 2.783 → 2.673", "O2–Hf3 2.207 → 2.134", "Hf6–O10 2.147 → 2.083", "O1–Cu1 1.938 → 2.000"], "columns": "atom | place at x = 0, in Å from the defect's middle | move to x = 1, in Å | moments at x = 0 and 1, in μB | Bader charges likewise", "nearest_atoms": ["Sn1 | 0.16 1.23 0.15 | 0.04 -0.07 -0.05 | 0.00 0.02 | 1.54 1.54", "Cu1 | -0.16 -1.23 -0.15 | -0.11 -0.09 0.07 | 0.00 0.21 | 0.59 0.23", "O1 | -0.99 -2.67 0.85 | -0.13 -0.12 0.13 | 0.00 0.07 | -1.34 -1.34", "O2 | 1.50 -0.76 -1.17 | 0.21 0.02 -0.09 | 0.00 0.07 | -1.35 -1.36", "O3 | -0.94 2.78 0.87 | 0.01 -0.07 -0.01 | 0.00 0.00 | -1.35 -1.35", "O4 | -1.83 -0.02 -0.14 | -0.01 -0.01 0.02 | 0.00 0.00 | -1.34 -1.34", "O5 | -0.59 1.75 -1.86 | -0.01 0.00 0.00 | 0.00 0.00 | -1.36 -1.36", "O6 | 1.92 2.25 -0.96 | 0.01 0.01 -0.01 | 0.00 0.01 | -1.40 -1.41", "O7 | 1.04 -0.66 1.78 | -0.04 0.01 0.02 | 0.00 0.01 | -1.38 -1.38", "O8 | 1.46 2.19 1.92 | 0.00 -0.03 -0.03 | 0.00 0.01 | -1.40 -1.40", "Hf1 | 0.71 -2.08 -2.56 | -0.01 0.04 0.09 | 0.00 0.17 | 2.72 2.63", "O9 | -1.03 -0.93 -2.74 | -0.01 0.02 0.00 | 0.00 0.01 | -1.37 -1.38", "Hf2 | -2.81 -1.59 0.60 | -0.02 -0.02 0.03 | 0.00 0.01 | 2.73 2.71", "Hf3 | 2.52 -1.59 0.60 | -0.06 0.01 -0.05 | 0.00 0.09 | 2.75 2.71", "O10 | 1.85 -3.17 -0.82 | 0.08 -0.04 -0.01 | 0.00 0.04 | -1.40 -1.41", "Hf4 | 0.26 -4.20 0.14 | -0.01 0.07 -0.03 | 0.00 0.10 | 2.76 2.69", "Hf5 | 2.89 0.58 -2.04 | 0.07 0.03 -0.03 | 0.00 0.02 | 2.78 2.76", "Hf6 | 2.89 -4.61 -2.03 | -0.01 0.01 -0.01 | 0.00 0.02 | 2.77 2.76"]}, "curves_in_HSE06": {"columns": "x | Q in u½Å | the cell's energy in eV above its own minimum, of Sn_Hf–Cu_i(-1) | of Sn_Hf–Cu_i(-2). Brackets mark a point that the curve leaves out, as one charge's electrons are changing their state there or before it, and a dash one that wasn't obtained.", "points": ["-1.19 | -4.20 | 2.664 | –", "-0.93 | -3.29 | 1.450 | (2.036)", "-0.65 | -2.31 | 0.640 | (1.239)", "-0.35 | -1.26 | 0.171 | (0.780)", "0.00 | 0.00 | 0.000 | (0.583)", "0.25 | 0.89 | 0.072 | 0.429", "0.50 | 1.77 | 0.271 | 0.211", "0.75 | 2.66 | 0.577 | 0.055", "1.00 | 3.54 | 0.971 | 0.000", "1.40 | 4.96 | 1.750 | 0.149", "1.81 | 6.39 | 2.690 | 0.599", "2.23 | 7.91 | 3.895 | 1.395", "2.69 | 9.52 | (5.497) | 2.615"]}, "host_crystal": {"primitive_cell_Å": ["5.1136 0.0000 -0.0068", "0.0000 5.1816 0.0000", "-0.8647 0.0000 5.2237"], "supercell_matrix": [[-1, 2, -1], [1, 2, 1], [2, -1, -1]], "nearest_image_Å": 12.4, "means_over_directions_in_r²SCAN": {"optical_permittivity": 4.55, "static_permittivity": 17.6, "mean_longitudinal_optical_phonon_meV": 83}, "masses_of_one_band_and_valley_in_HSE06": {"electron": {"density_of_states": 1.6, "harmonic_mean": 1.3}, "hole": {"density_of_states": 3.1, "harmonic_mean": 2.7}}}, "notes_on_the_results": {"notes_with_values_in_HSE06_unless_they_name_another_method": ["This Sn_Hf–Cu_i(-1) lies 0.03 eV above the lowest that was found at that charge. The level between the two charges' lowest states is at 5.43 eV from the valence band's edge.", "Sn_Hf–Cu_i(-2) is never the lowest charge (a negative U), by at least 0.19 eV: -1 and -3 are equal at 5.23 eV from the valence band's edge."]}, "run_times": ["HSE06 relaxation and search for lower electronic states in our DFT code, 3 runs (145 atoms): 34 to 38 s each on one H100.", "HSE06 in our DFT code: both charges' relaxations, the points of both curves, and the searches for lower electronic states (145 atoms): 242 s on one H100.", "HSE06 relaxation of the perfect supercell, and band edges in the primitive cell, in our DFT code (144 atoms): 19 s on one H200.", "HSE06 electron–phonon couplings with the band edges in our DFT code (145 atoms): 115 s on one H100.", "DD-r²SCAN in our DFT code: both charges' relaxations, the points of both curves, and the searches for lower electronic states (145 atoms): 313 s on one H100.", "DD-r²SCAN relaxation of the perfect supercell, and band edges in the primitive cell, in our DFT code (144 atoms): 17 s on one H200.", "HISS in our DFT code: both charges' relaxations, the points of both curves, and the searches for lower electronic states (145 atoms): 292 s on one H100.", "HISS relaxation of the perfect supercell, and band edges in the primitive cell, in our DFT code (144 atoms): 49 s on one H200.", "r²SCAN in our DFT code: both charges' relaxations, the points of both curves, and the searches for lower electronic states (145 atoms): 1,522 s on 32 vCPUs (AMD EPYC 9755).", "r²SCAN relaxation of the perfect supercell, and band edges in the primitive cell, in our DFT code (144 atoms): 20 s on 32 vCPUs (AMD EPYC)."]}